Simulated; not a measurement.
{"formula": "Pt3AuB", "space_group": "R-3m", "property": "Bader charges", "method": {"name": "r²SCAN, with Bader's analysis of the density", "program": "our DFT code", "known_error": "In our tests on over 100 crystals, our DFT code's and VASP's mean charges of an element differed by 0.01 e in the median, and by about 0.3 e at most, in perchlorates, where our DFT code's match a calculation with all the electrons."}, "notes": ["A Bader charge is not an oxidation state: in a salt it's usually smaller, and in an alloy it also counts how the atoms share the space.", "Our own script averages the atoms' charges, and gives any maximum of the density on a bond between two like atoms of a non-metal or metalloid to those atoms.", "Electrons between the atoms, as in an electride, count as an atom's unless the density has a maximum there.", "The values leave out spin–orbit coupling."], "values": {"mean_charges_e": {"Pt": -0.18, "Au": 0.0, "B": 0.54}, "mean_basin_volumes_Å3": {"Pt": 16.4, "Au": 17.8, "B": 5.7}}, "structure": {"cell": {"a": 5.638, "c": 15.861}, "sites": [["Pt", "18h", 0.1654, 0.8346, 0.4228], ["Au", "6c", 0, 0, 0.09], ["B", "6c", 0, 0, 0.3332]], "relaxed_in": "r²SCAN", "starting_structure": "a calculated one from the Alexandria database"}, "ground_state": {"method": "r²SCAN", "program": "our DFT code", "energy_above_hull_meV_per_atom": 0, "magnetic_order": "none"}, "run_times": {"this_property": ["Our DFT code, r²SCAN single point with Bader charges (10 atoms, 9×9×9 k-mesh): 40 s on 4 vCPUs (Intel Xeon)."]}}